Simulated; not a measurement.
{"formula": "Ba2CaAl2Sb4", "space_group": "C2/m", "property": "refractive index and optical absorption", "method": {"name": "r²SCAN+rVV10 by independent particles, moved to HSE06's gap, without excitons, local fields, phonons or spin–orbit coupling", "program": "dft", "known_error": "In our tests on 54 crystals with direct gaps over 1.2 eV, it missed the refractive index measured below the gap by 3% on average, while Abbe numbers were about a quarter too high, and absorption near the edge was often only half the measured."}, "notes": ["Coordinates of k are in the reciprocal axes of the conventional cell."], "caution": "Some of these results are doubtful; see the notes after them.", "structure": {"cell": {"a": 16.791, "b": 4.419, "c": 8.254, "beta": 109.37}, "sites": [["Ba", "4i", 0.1247, 0, 0.5513], ["Ca", "2a", 0, 0, 0], ["Al", "4i", 0.3312, 0, 0.0232], ["Sb", "4i", 0.2098, 0, 0.189], ["Sb", "4i", 0.4807, 0, 0.2566]], "relaxed_in": "r²SCAN+rVV10", "starting_structure": "a calculated one from the Alexandria database"}, "values": {"refractive_index_at_long_wavelengths": 3.46, "electronic_permittivity": 12.0, "refractive_index_at_589_nm": 3.7, "refractive_index_at_589_nm_by_polarisation": {"nearly perpendicular to the ab plane": 3.43, "along b": 3.79, "at 7° from a": 3.89}, "birefringence_at_long_wavelengths": 0.221, "birefringence_at_589_nm": 0.461, "abbe_number": null, "onset_of_direct_absorption_at_1_per_μm_eV": 0.56, "onset_above_band_gap_eV": 0.22, "onset_of_direct_absorption_at_10_per_μm_eV": 1.66, "direct_absorption_at_589_nm_per_μm": 19, "efficiency_of_an_ideal_solar_cell_0.5_μm_thick_by_direct_absorption_percent": 5.4}, "ground_state": {"method": "r²SCAN+rVV10", "program": "dft", "energy_above_hull_meV_per_atom": 3, "magnetic_order": "none"}, "notes_on_the_results": {"notes": ["Every transition is moved up by 0.20 eV, which makes the least direct gap 0.38 eV, as in HSE06. The band gap in HSE06 is 0.34 eV, and without phonons nothing is absorbed between the two.", "The transition across r²SCAN+rVV10's least direct gap, at the zone-boundary point k = (1, 0, 0), is weak: its Kane energy 2|p|²/m is 0.10 eV, as a mean over polarisations. The first transition at that point whose mean Kane energy is 1 eV or more lies 1.81 eV higher.", "Some polarisation reaches 1 per μm at 0.42 eV, and at 1.37 eV all of them do, a spread of 0.95 eV. The first polarisation lies along c and the last at 3° from a, 76° apart. In between, the strongest absorption falls back to 1.1 per μm, at 0.53 eV.", "Up to 7 eV, the mean ε₂, smoothed by 0.1 eV, has peaks of 1.1 at 0.7 eV and 17 at 3.9 eV.", "Light of 589 nm lies above the direct gap, so the index there is the real part of a complex one, which we haven't tested and which can change fast with the wavelength. The mean index rises by 0.0727 from 656 to 486 nm, for an Abbe number of 37.0, which doesn't count, since the crystal absorbs at or near those wavelengths.", "Sunlight (AM1.5G) offers 68.1 mA/cm² above the band gap of 0.34 eV, of which a film 500 nm thick on a mirror, with no reflection at its front, absorbs 56.5. With only the radiative loss of a perfect absorber with that gap, a film's efficiency would be 5.4%. That is as uncertain as the absorption near the edge.", "The shift exceeds the gap that it corrects, so the strength of the absorption near the edge is uncertain. If p, d or f levels of Sb form a band edge, spin–orbit coupling mixes them, which can brighten a weak or forbidden transition, though not one that parity forbids, and can shrink the spread between polarisations.", "The onsets share the error of HSE06's gap. In our tests on 27 semiconductors to which it gave under 1 eV, HSE06 missed the measured gap by 0.2 eV on average.", "The remaining notes are on the crystal's structure and ground state.", "In r²SCAN+rVV10, a gap as narrow as this crystal's is often half the real one, or less."]}, "run_times": {"this_property": ["HSE06 single point with band energies, 2 runs (9 atoms, 72 k-points): 24 s (bands at 5 k-points) and 25 s (bands at 7 k-points) on 16 vCPUs (AMD EPYC).", "r²SCAN+rVV10 single point with independent-particle optics (9 atoms, 135 k-points, 114 bands, k·p interpolation between the k-points): 76 s on 4 vCPUs (AMD EPYC).", "r²SCAN+rVV10 single point with independent-particle optics (9 atoms, 135 k-points, 1 k-point for the optics, 28 empty bands): 41 s on 4 vCPUs (AMD EPYC).", "Together these used 21 vCPU-minutes."]}}